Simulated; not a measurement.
{"formula": "CaCuSF", "space_group": "P4/nmm", "property": "point defect", "of": {"defect": "S vacancy"}, "method": {"name": "r²SCAN supercell at one k-point, searched from several starting structures in PBEsol, corrected for its size, and set against HSE06's band edges", "program": "VASP 6.6.1, with our DFT code for the band edges and the permittivity, and pydefect 0.10.1 for the correction", "known_error": "Seven anion vacancies' levels were 0.6 eV from measured ones on average; formation energies were 0.5 eV off for Schottky and Frenkel pairs, nearly all in halides, and a like calculation of neutral oxygen vacancies was 0.8 eV off."}, "notes": ["Charges from +2 to −2 were calculated, in a supercell of 64 atoms whose images lie 10.7 Å apart. There, at one mean-value k-point, away from Γ, VASP relaxed twelve defect structures with PBEsol, and then, with r²SCAN, the best at each charge that the defect held. A relaxation stops, often at its first step in the second functional, once it is predicted to gain under 4 meV more in the first or 8 meV in the second, and that gain is counted. One that runs out of steps may have up to 50 meV left. The size correction (after Kumagai and Oba) uses a static permittivity of 12.2 to 14.8 by axis.", "F₂ is taken as no richer than at 1000 K and 1 bar, and all else is at 0 K.", "The remaining notes are on the crystal's structure and ground state.", "r²SCAN puts Cu's and Ag's filled d levels too high, so such a compound's gap is typically 0.6 to 1.1 eV too narrow, and can close."], "caution": "Some of these results are doubtful; see the notes after them.", "values": {"host_band_gap_eV": 2.9, "stable_charges": [0, -1, -2], "further_charges_may_be_stable": true, "transition_levels": [{"charges": "0/-1", "above_valence_band_eV": 2.7, "below_conduction_band_eV": 0.19}, {"charges": "-1/-2", "above_valence_band_eV": 2.75, "below_conduction_band_eV": 0.14}], "formation_energy_with_fermi_level_at_valence_band_top_eV": {"0": 2.28, "-1": 4.99, "-2": 7.74}, "formation_energy_with_fermi_level_in_mid_gap_eV": 2.28, "growth_for_these_energies": {"favours_the_defect": "most", "chemical_potentials_from_elements_at_0_K_eV": {"S": -0.67}, "in_equilibrium_with": ["elemental Cu", "solid Cu₃S₂ (structure by analogy)"]}, "unpaired_electrons": {"0": 0, "-1": 1, "-2": 0}, "capture_of_a_carrier": {"charge_before": -1, "captures": "hole", "zero_phonon_line_eV": 2.7, "relaxation_energy_eV": 0.72, "mean_phonon_energy_meV": 20, "huang_rhys_factor": 35.3, "classical_barrier_to_nonradiative_capture_eV": 1.37, "emission_peak_if_radiative_eV": 1.98, "emission_width_at_300_K_eV": 0.47}}, "structure": {"origin_choice": 2, "cell": {"a": 3.784, "c": 8.382}, "sites": [["Ca", "2c", 0.25, 0.25, 0.3402], ["Cu", "2a", 0.75, 0.25, 0], ["S", "2c", 0.25, 0.25, 0.8247], ["F", "2b", 0.75, 0.25, 0.5]], "relaxed_in": "r²SCAN", "starting_structure": "a calculated one, made by putting other elements into a structure from the Materials Project or the Crystallography Open Database and relaxing it with the learned potential PET-OMat"}, "ground_state": {"method": "r²SCAN", "program": "our DFT code", "energy_above_hull_meV_per_atom": 3, "magnetic_order": "none"}, "notes_on_the_results": {"notes": ["Aligned by the mean electrostatic potential, HSE06's valence-band top lies 0.68 eV below r²SCAN's, and its conduction-band bottom 0.11 eV above r²SCAN's, whose gap is 2.11 eV with the supercell's settings. Unless it is said below, a deep level stays put while those edges move, so its depth changes by that edge's shift.", "At a charge of +2, its 4 nearest Cu (at first 2.40 Å away) move about 0.3 Å outwards. At a charge of 0, its 4 nearest Cu (at first 2.40 Å away) move about 0.25 Å inwards. At a charge of −1, with one unpaired electron and 53% of the atoms' spin on four Cu, its 4 nearest Cu (at first 2.40 Å away) move by up to 0.9 Å inwards. At a charge of −2, one Cu atom nearby moves 1.1 Å towards the site, and then has 3 Cu at 2.38 Å, 1 S at 2.49 Å and 2 Ca at 2.87 Å, while one other Cu atom moves 1.1 Å towards the site.", "These energies put the crystal 3 meV per atom above its competing phases of other formulas, which is within the functional's error, so it is taken as level with them, which narrows the chemical potentials' range or fixes them.", "At a charge of −1 the defect can capture a hole from the valence-band top, which frees 2.70 eV. The atoms then move, by 8.5 amu^½ Å in mass-weighted distance, and give 0.72 eV to phonons, so the emission peaks at 1.98 eV. Of that relaxation, 0.22 eV is the correction for the cell's size, mostly for the ions' polarisation beyond it. The motion and its forces are only those within the cell. By the forces that set off that motion, the phonons' mean energy is 20 meV, and so the Huang–Rhys factor is 35. That makes the band 0.28 eV wide at half its height in the cold, and 0.47 eV at 300 K. The two states' parabolas cross 1.4 eV up, which is the classical barrier to capture without light. Any error in HSE06's gap passes into these energies. Stiff modes rule the phonons' mean energy, so the Huang–Rhys factor is a lower bound. In our tests in GaN, this method's emission peaks were 0.15 to 0.9 eV too low.", "That near the conduction-band bottom, and at so high a charge, (−1/−2) may not lie in the gap at all, given the error of the correction for the cell's size.", "The charge +1 misses being stable by 0.59 eV. But its hole is taken to move with the valence-band top from r²SCAN to HSE06, which adds 0.68 eV, while those at +2 aren't, in much the same structure. So it may be stable, and its energy and levels aren't settled. Whether a charge more positive than 0 is stable isn't known, since that turns on an energy that this method can't give.", "These numbers aren't settled, and are only for information. With the Fermi level at the valence-band top, the formation energy came out at 1.23 eV at a charge of +2 and 2.35 eV at +1. Counted from the valence-band top, the runs put the level (+2/0) at 0.53 eV.", "The charge −1 is stable by only 0.03 eV, which is within this method's error, so it may not be stable at all. Only the nearest neighbours are listed, so longer bonds may be left out. HSE06 often makes so wide a gap too narrow, by a few tenths of an eV or, in the widest, by over 2 eV, so levels may lie further from one edge or both than is given, and one just inside the true gap may be missed. The edges' error also passes into the formation energies of charged states, and of those with a shallow or localised carrier."]}, "run_times": {"this_property": ["Our DFT code, r²SCAN single point (8 atoms, 72 k-points): 7 s on 4 vCPUs (AMD EPYC).", "Our DFT code, HSE06 single point (8 atoms, 72 k-points): 14 s on 16 vCPUs (AMD EPYC).", "Our DFT code, r²SCAN single point with band energies (8 atoms, 144 k-points, bands at 4 k-points): 9 s on 4 vCPUs (AMD EPYC).", "Our DFT code, r²SCAN DFPT Γ-point phonons, permittivity and Born charges with their ground state (8 atoms, 128 k-points, further k-points of its own for the field's response): 27 s on 16 vCPUs (AMD EPYC).", "pydefect, finite-size charge corrections, 14 runs: 2 to 4 s each on 4 vCPUs (AMD EPYC), summing to 32 s.", "Its runs, timed or not, include those on the perfect crystal, and any on an element, but not those behind its hull of competing phases."]}}